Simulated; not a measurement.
{"material": "Ag", "space_group": "P6_3/mmc (194)", "method": "Plane-wave PAW DFT in our DFT code, on a perfect, fully ordered crystal, which may really be disordered, or stable only at another pressure or temperature. The main method, r²SCAN, relaxed it at 0 K within its space group, and searched its primitive cell for a lower electronic or magnetic state. Its Fermi surface is in r²SCAN, PBEsol, LAK (the meta-GGA of Lebeda, Aschebrock and Kümmel), HSE06 and r²SCAN with spin–orbit coupling, all from that structure and any moments, with no further search. Spin–orbit coupling is left out unless it's named. The interpolated bands were cut into sheets at a row of energies, for a thermal mean at 295 K, and Chambers's formula was summed over the electrons' semiclassical orbits on them, without magnetic breakdown. Except in any section on phonons, the scattering isn't calculated. Every state is assumed to have either the same mean free path λ or the same relaxation time, whose size then cancels from the weak-field Hall coefficient. In r²SCAN with spin–orbit coupling the sheets are the program's coarser ones, since the run with the usual ones failed. The Hall tensors for assumed scattering in r²SCAN with spin–orbit coupling, at 295 K, and any bands' parts of them, come instead from further runs, in which our own code summed the weak-field limit of Chambers's formula over the sheets' triangles, with no orbits. Those sheets were cut at the usual accuracy.", "definitions": "The Hall tensor R is that of E = (R B) × J, and is negative for electrons. Its mean is a third of its trace. The Hall density is 1/|eR|, from that mean, and counts the carriers only for a single round pocket. ρλ is the resistivity times an equal path, and its mean is that of the mean conductivity. The Hall mobility is the size of the mean R over the mean resistivity, so in an anisotropic metal it mixes directions. It's left out where the anisotropy is extreme, or puts it above the mobility for every choice of axes. The ballistic conductance is per area of the named plane. x lies along a, y in the plane of a and b, and z at right angles to both.", "tests": "Our tests, as shares of a Hall tensor's largest component (or of 0.5e-10 m³/C, if that is more), for assumed scattering: in the main method, finer meshes and sheets moved about 4,000 metals' tensors at 0 K by a median 0.3%, about one in 100 by over 10%, and the worst by 56%. Our own sum over the triangles stands in for the orbits where the usual sheets failed, where ρλ differs over tenfold between directions, or where the tensors at 0 and 295 K lie very far apart. In PBEsol, VASP with BoltzTraP2 repeated 131 cells of up to 8 atoms within a median 2.5% for equal paths and 5% for equal times, though a tenth were over about 20% off, and the worst 73%. The finer settings moved the mean transverse magnetoresistance at 100 T nm by a median 0.3% of itself and up to 20%, where it's over 0.001%. HSE06's k-mesh is twice as coarse as the others', and neither it nor the phonons' meshes were tested.", "lab_check": "Our Hall coefficients missed their lab check, which was fixed beforehand for equal paths. In 16 nonmagnetic elements at room temperature, the main method's differed from the measured ones by a median 59%, and had the wrong sign in 5 of the 14 that aren't near zero. For equal times they differed by 41%, with one of those signs wrong and another value near zero, and with the phonons' own scattering by 24% (in 15), with none wrong. Most of the measurements were taken at second hand, and one doubtful one was left out.", "series": ["Elemental metals: Hall coefficients"], "with_the_phonons'_scattering": {"method": "The linearised Boltzmann equation was solved at 295 K, at each functional's own 0 K lattice and without spin–orbit coupling, with harmonic phonons and their couplings from density-functional perturbation theory. It leaves out thermal expansion, anharmonicity, defects and all other scattering. The mean free path is ρλ over the resistivity, averaged over three axes.", "by_method": {"r²SCAN": {"Hall_coefficient_1e-10_m3_C": {"field along a": -1.0, "field along c": -0.758, "mean": -0.921}, "resistivity_uohm_cm": {"along a": 1.94, "along c": 1.87, "mean": 1.92}, "mean_free_path_nm": 44.9, "Hall_mobility_cm2_V_s": 48.0, "cell_lengths_A": [2.901, 2.901, 9.504]}, "PBEsol": {"Hall_coefficient_1e-10_m3_C": {"field along a": -0.933, "field along c": -0.579, "mean": -0.815}, "resistivity_uohm_cm": {"along a": 1.83, "along c": 1.74, "mean": 1.8}, "mean_free_path_nm": 47.4, "Hall_mobility_cm2_V_s": 45.0, "cell_lengths_A": [2.864, 2.864, 9.387]}, "RPBE": {"Hall_coefficient_1e-10_m3_C": {"field along a": -1.09, "field along c": -0.899, "mean": -1.03}, "resistivity_uohm_cm": {"along a": 2.36, "along c": 2.31, "mean": 2.35}, "mean_free_path_nm": 38.2, "Hall_mobility_cm2_V_s": 44.0, "cell_lengths_A": [2.976, 2.976, 9.749]}}, "the_resistivity's_lab_check": "This method passed its lab check on elemental metals. At room temperature the main method differed from the measured phonon-limited resistivities of 7 nonmagnetic cubic metals by 8% on average (6 too low), and gave no value for one hexagonal one. In the one magnet, whose scattering by spins it leaves out, it was 55% too low. It differed from less certain values for Ru by 13% on average (all too low)."}, "Hall_coefficient_at_295_K_for_assumed_scattering_1e-10_m3_C": {"r²SCAN": {"equal_mean_free_paths": {"field along a": -0.807, "field along c": -0.555, "mean": -0.723}, "equal_relaxation_times": {"field along a": -0.992, "field along c": -0.803, "mean": -0.929}}, "PBEsol": {"equal_mean_free_paths": {"field along a": -0.764, "field along c": -0.428, "mean": -0.652}, "equal_relaxation_times": {"field along a": -0.967, "field along c": -0.718, "mean": -0.884}}, "LAK": {"equal_mean_free_paths": {"field along a": -0.822, "field along c": -0.6, "mean": -0.748}, "equal_relaxation_times": {"field along a": -1.0, "field along c": -0.833, "mean": -0.946}}, "HSE06": {"equal_mean_free_paths": {"field along a": -0.784, "field along c": -0.493, "mean": -0.687}, "equal_relaxation_times": {"field along a": -0.986, "field along c": -0.776, "mean": -0.916}}, "r²SCAN with spin–orbit coupling": {"equal_mean_free_paths": {"field along a": -0.801, "field along c": -0.54, "mean": -0.714}, "equal_relaxation_times": {"field along a": -0.988, "field along c": -0.794, "mean": -0.923}}}, "its_mean_for_equal_paths": {"sign": "All 5 methods with a value have it negative, though they share that assumption.", "range_across_methods_1e-10_m3_C": 0.096, "as_percent_of_their_mean_size": 14.0}, "from_that_mean": {"r²SCAN": {"sign": "as of electrons", "Hall_density_1e22_per_cm3": 8.64, "Hall_density_per_atom": 1.5, "Hall_mobility_for_each_nm_of_path_cm2_V_s": 0.841}, "PBEsol": {"sign": "as of electrons", "Hall_density_1e22_per_cm3": 9.58, "Hall_density_per_atom": 1.66, "Hall_mobility_for_each_nm_of_path_cm2_V_s": 0.752}, "LAK": {"sign": "as of electrons", "Hall_density_1e22_per_cm3": 8.34, "Hall_density_per_atom": 1.44, "Hall_mobility_for_each_nm_of_path_cm2_V_s": 0.871}, "HSE06": {"sign": "as of electrons", "Hall_density_1e22_per_cm3": 9.08, "Hall_density_per_atom": 1.57, "Hall_mobility_for_each_nm_of_path_cm2_V_s": 0.795}, "r²SCAN with spin–orbit coupling": {"sign": "as of electrons", "Hall_density_1e22_per_cm3": 8.74, "Hall_density_per_atom": 1.51, "Hall_mobility_for_each_nm_of_path_cm2_V_s": 0.829}}, "by_band_in_r²SCAN_for_equal_paths": {"about": "The bands near the Fermi level, upwards in energy, but for those with next to no part. Two that a screw axis sticks together on a face of the zone count as one.", "bands": [{"percent_of_the_conductivity": 54.4, "part_of_the_mean_Hall_coefficient_1e-10_m3_C": -0.037}, {"percent_of_the_conductivity": 45.6, "part_of_the_mean_Hall_coefficient_1e-10_m3_C": -0.685}]}, "magnetoresistance": {"about": "The rise of the resistivity in a field, in % and to no finer than 0.001, for equal paths. It depends only on the field times the path. A mean is over fields and currents along x, y and z. These values have no lab check.", "transverse_mean": {"r²SCAN": {"100 T nm": 0.5, "1000 T nm": 8.9}, "PBEsol": {"100 T nm": 0.48, "1000 T nm": 9.6}, "LAK": {"100 T nm": 0.51, "1000 T nm": 8.7}, "HSE06": {"100 T nm": 0.51, "1000 T nm": 9.3}, "r²SCAN with spin–orbit coupling": {"100 T nm": 1.2, "1000 T nm": 21.0}}, "longitudinal_mean": {"r²SCAN": {"100 T nm": 0.05, "1000 T nm": 1.2}, "PBEsol": {"100 T nm": 0.053, "1000 T nm": 1.5}, "LAK": {"100 T nm": 0.048, "1000 T nm": 1.1}, "HSE06": {"100 T nm": 0.051, "1000 T nm": 1.3}, "r²SCAN with spin–orbit coupling": {"100 T nm": 0.053, "1000 T nm": 1.2}}, "in_r²SCAN_at_100_T_nm": {"field along x": {"current along x": 0.064, "current along y": 0.096, "current along z": 1.2}, "field along y": {"current along x": 0.099, "current along y": 0.059, "current along z": 1.2}, "field along z": {"current along x": 0.21, "current along y": 0.21, "current along z": 0.026}}}, "Fermi_surface": {"r²SCAN": {"rho_lambda_1e-16_ohm_m2": {"along a": 8.49, "along c": 8.83, "mean": 8.6}, "mean_speed_1e5_m_s": 14.7, "ballistic_conductance_1e15_S_m2": {"(0001)": 0.85, "(10-10)": 0.856, "(11-20)": 0.912, "(10-11)": 0.86}}, "PBEsol": {"rho_lambda_1e-16_ohm_m2": {"along a": 8.55, "along c": 8.9, "mean": 8.67}, "mean_speed_1e5_m_s": 13.9, "ballistic_conductance_1e15_S_m2": {"(0001)": 0.843, "(10-10)": 0.845, "(11-20)": 0.906, "(10-11)": 0.851}}, "LAK": {"rho_lambda_1e-16_ohm_m2": {"along a": 8.48, "along c": 8.8, "mean": 8.58}, "mean_speed_1e5_m_s": 15.0, "ballistic_conductance_1e15_S_m2": {"(0001)": 0.855, "(10-10)": 0.86, "(11-20)": 0.912, "(10-11)": 0.862}}, "HSE06": {"rho_lambda_1e-16_ohm_m2": {"along a": 8.52, "along c": 8.89, "mean": 8.64}, "mean_speed_1e5_m_s": 16.3, "ballistic_conductance_1e15_S_m2": {"(0001)": 0.849, "(10-10)": 0.853, "(11-20)": 0.908, "(10-11)": 0.856}}, "r²SCAN with spin–orbit coupling": {"rho_lambda_1e-16_ohm_m2": {"along a": 8.49, "along c": 8.85, "mean": 8.61}, "mean_speed_1e5_m_s": 14.7, "ballistic_conductance_1e15_S_m2": {"(0001)": 0.848, "(10-10)": 0.855, "(11-20)": 0.911, "(10-11)": 0.859}}}, "at_0_K": {"Hall_coefficient_1e-10_m3_C": {"r²SCAN": {"equal_mean_free_paths": {"field along a": -0.804, "field along c": -0.546, "mean": -0.718}, "equal_relaxation_times": {"field along a": -0.992, "field along c": -0.803, "mean": -0.929}}}, "largest_change_of_a_component_with_finer_meshes_and_sheets_in_r²SCAN": {"equal_mean_free_paths": {"1e-10_m3_C": 0.001, "percent_of_the_largest_component": 0.2}, "equal_relaxation_times": {"1e-10_m3_C": 0.001, "percent_of_the_largest_component": 0.1}}}, "copper_calculated_likewise": {"Hall_coefficient_at_295_K_1e-10_m3_C": {"with_the_phonons'_scattering": {"r²SCAN": -0.399, "PBEsol": -0.389, "RPBE": -0.477}, "equal_mean_free_paths": {"r²SCAN": -0.357, "PBEsol": -0.358, "LAK": -0.35, "HSE06": -0.375}, "equal_relaxation_times": {"r²SCAN": -0.452, "PBEsol": -0.453, "LAK": -0.444, "HSE06": -0.472}}, "transverse_magnetoresistance_at_100_T_nm_percent": {"r²SCAN": 0.027, "PBEsol": 0.027, "LAK": 0.027, "HSE06": 0.028}}, "structure_in_r²SCAN": {"conventional_cell": {"lengths_A": [2.9008, 2.9008, 9.5038], "angles_deg": [90.0, 90.0, 120.0]}, "primitive_vectors_A": [[2.9008, 0.0, 0.0], [-1.4504, 2.5122, 0.0], [0.0, 0.0, 9.5038]], "fractional_sites": [["Ag", 0.0, 0.0, 0.0], ["Ag", 0.0, 0.0, 0.5], ["Ag", 0.3333, 0.6667, 0.25], ["Ag", 0.6667, 0.3333, 0.75]]}, "run_times": ["r²SCAN relaxation of the crystal, with a search for lower electronic states, in our DFT code (4 atoms): 40 s on 32 vCPUs (AMD EPYC 9755).", "r²SCAN Fermi sheets at 295 K, with their orbits in a magnetic field, in our DFT code (4 atoms): 55 s on 16 vCPUs (AMD EPYC).", "r²SCAN Fermi sheets at 0 K, with their orbits in a magnetic field, in our DFT code, 2 runs (4 atoms): 10 to 17 s each on 16 vCPUs (AMD EPYC).", "PBEsol Fermi sheets at 295 K, with their orbits in a magnetic field, in our DFT code (4 atoms): 37 s on 16 vCPUs (AMD EPYC).", "LAK Fermi sheets at 295 K, with their orbits in a magnetic field, in our DFT code (4 atoms): 43 s on 16 vCPUs (AMD EPYC 9R45).", "HSE06 Fermi sheets at 295 K, with their orbits in a magnetic field, in our DFT code (4 atoms): 101 s on 16 vCPUs (Intel Xeon).", "r²SCAN with spin–orbit coupling Fermi sheets at 295 K, with their orbits in a magnetic field, in our DFT code, in which at least one calculation stopped for want of memory: 98 s on 16 vCPUs (Intel Xeon).", "r²SCAN with spin–orbit coupling Fermi sheets at 295 K, with their orbits in a magnetic field, in our DFT code (4 atoms): 222 s on 16 vCPUs (Intel Xeon).", "r²SCAN phonons and their Hall coefficient, in our DFT code (4 atoms): 1,159 s on 32 vCPUs (Intel Xeon).", "PBEsol relaxation of the crystal, with a search for lower electronic states, in our DFT code (4 atoms): 35 s on 32 vCPUs (Intel Xeon).", "PBEsol phonons and their Hall coefficient, in our DFT code (4 atoms): 668 s on 32 vCPUs (AMD EPYC 9755).", "RPBE relaxation of the crystal, with a search for lower electronic states, in our DFT code (4 atoms): 33 s on 32 vCPUs (Intel Xeon).", "RPBE phonons and their Hall coefficient, in our DFT code (4 atoms): 298 s on 32 vCPUs (Intel Xeon).", "r²SCAN with spin–orbit coupling Fermi sheets at 295 K, for the sum over their triangles, in our DFT code, 2 runs (4 atoms): 44 to 651 s each on 16 vCPUs (AMD EPYC, Intel Xeon)."]}